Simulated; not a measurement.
{"formula": "BaMn2Sb2", "space_group": "I4/mmm", "property": "sound speeds, the Debye temperature, and rough estimates of the thermal conductivity", "method": {"name": "Christoffel's equation for sound, starting from the crystal as relaxed in r²SCAN", "program": "dft", "run_in": "r²SCAN", "by_quantity": ["Debye temperature, longitudinal speed of sound, transverse speed of sound: r²SCAN, from the elastic constants"], "in_general": "The elastic constants, from strained cells in the ground state's own method, give the speeds and the Debye temperature. Cahill's model gives the conductivity of a glass, and Slack's formula a rough one for the crystal, with no scattering calculated and the anharmonicity guessed from Poisson's ratio. In our test on 51 measured crystals, with r²SCAN's elastic constants, Slack's was typically off by a factor of 2.6, either way. The ground state's own program gives the stresses. Our own scripts fit the elastic constants to them, and apply the published formulas."}, "structure": {"cell": {"a": 4.424, "c": 14.398}, "sites": [["Ba", "2a", 0, 0, 0], ["Mn", "4d", 0, 0.5, 0.25], ["Sb", "4e", 0, 0, 0.3634]], "relaxed_in": "r²SCAN", "starting_structure": "a calculated one from the Materials Project"}, "values": {"longitudinal_sound_speed_of_a_polycrystal_in_km/s": 3.43, "shear_sound_speed_of_a_polycrystal_in_km/s": 1.9, "Debye_mean_of_the_sound_speeds_in_km/s": 2.09, "highest_sound_speed_in_any_direction_in_km/s": 3.81, "lowest_sound_speed_in_any_direction_in_km/s": 1.74, "acoustic_impedance_of_a_polycrystal_in_MRayl": 19.8, "Debye_temperature_from_the_elastic_constants_in_K": 205, "least_lattice_thermal_conductivity_at_300_K_by_Cahill's_model_in_W/(m_K)": 0.42, "lattice_thermal_conductivity_at_300_K_by_Slack's_formula_in_W/(m_K)": 3.4}, "notes_on_the_results": {"notes": ["Sound, from the elastic constants by the DFT code's r²SCAN: in a polycrystal 3.43 km/s lengthwise and 1.90 in shear, from a bulk modulus of 40.1 GPa, a shear modulus of 20.8 GPa and a density of 5.78 g/cm³. Its acoustic impedance is 19.8 MRayl.", "The three waves' speeds in km/s are 3.81, 1.90 and 1.74 along a; 3.16, 1.74 and 1.74 along c. Over all directions they range from 1.74 to 3.81.", "Debye temperature: 205 K, from a mean speed of 2.09 km/s, which is over the single crystal's directions and weights the slowest waves most.", "Cahill's model gives 0.42 W/(m K) at 300 K for the conductivity that its lattice would have as a glass, which is roughly the least that it could have.", "Slack's formula gives 3.4 W/(m K) at 300 K, for 5 atoms in the primitive cell and a Grüneisen parameter of 1.65, which is only guessed from Poisson's ratio, 0.28. No scattering of phonons was calculated."]}, "run_times": {"this_calculation": ["r²SCAN relaxation in a fixed cell for the elastic constants, 5 runs (5 atoms, 400 k-points, spin-polarised): from 9 s (1 step) to 30 s (4 steps) on 16 vCPUs, summing to 1.7 min."]}}